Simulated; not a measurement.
{"series": "Ions by the loss of Me from SnMeₙ(NMe2), in the gas", "what_changes": "the number of Me ligands, n", "about": "These values are gathered from the members' own records, and the series may have further members that aren't given here. A pair of members is compared in the methods that have both. The methods disagree on it if two put it in opposite orders, each by more than any stated margin, and it's otherwise too close to tell if one is within that margin. Signs are counted likewise. A percentage is null where the mean size is within the margin. Agreement between methods doesn't show that they're right.", "quantities": [{"quantity": "the threshold at 0 K of dissociative attachment, with the electron on what is lost, in eV", "methods_and_checks": ["A threshold is the least energy that an electron has to bring for the parts at rest, with no barrier or resonance calculated, and a negative one means that the step gives out energy. Single points in PySCF, in a triple-zeta basis with diffuse functions (quadruple zeta for CCSD(T)), on ωB97X-D3(BJ) structures, with a shared spin–orbit shift and, unless the value is vertical, zero-point energy. A member may never have been made. Each ion has the lowest form that any start reached. Other isomers weren't searched for, and may lie lower. Thresholds of attachment aren't checked against measurements."], "members": [{"member": "e⁻ + SnMe(NMe2) → Sn(NMe2) + CH3⁻", "ωB97M-V": 2.41, "PBE0-D3(BJ)": 2.46, "r²SCAN-D4": 2.37, "B2GP-PLYP-D3(BJ)": 2.44, "CCSD(T)": 2.41}, {"member": "e⁻ + SnMe2(NMe2) → SnMe(NMe2) + CH3⁻", "ωB97M-V": 1.18, "PBE0-D3(BJ)": 1.33, "r²SCAN-D4": 1.3, "B2GP-PLYP-D3(BJ)": 1.16, "CCSD(T)": 1.11}, {"member": "e⁻ + SnMe3(NMe2) → SnMe2(NMe2) + CH3⁻", "ωB97M-V": 2.78, "PBE0-D3(BJ)": 2.77, "r²SCAN-D4": 2.58, "B2GP-PLYP-D3(BJ)": 2.79, "CCSD(T)": 2.79}], "agreement": {"margin": 0.05, "all methods": {"on_each_member's_sign": {"agree": 3, "disagree": 0}, "on_each_pair's_order": {"agree": 3, "disagree": 0}}, "PBE0-D3(BJ) against ωB97M-V": {"on_each_member's_sign": {"agree": 3, "disagree": 0}, "on_each_pair's_order": {"agree": 3, "disagree": 0}, "mean_difference": 0.0633, "mean_absolute_difference_as_percent_of_the_mean_size": 3.3, "mean_absolute_difference_in_changes_between_members_as_percent_of_their_mean_size": 10.0}, "r²SCAN-D4 against ωB97M-V": {"on_each_member's_sign": {"agree": 3, "disagree": 0}, "on_each_pair's_order": {"agree": 3, "disagree": 0}, "mean_difference": -0.04, "mean_absolute_difference_as_percent_of_the_mean_size": 5.7, "mean_absolute_difference_in_changes_between_members_as_percent_of_their_mean_size": 20.0}, "B2GP-PLYP-D3(BJ) against ωB97M-V": {"on_each_member's_sign": {"agree": 3, "disagree": 0}, "on_each_pair's_order": {"agree": 3, "disagree": 0}, "mean_difference": 0.00667, "mean_absolute_difference_as_percent_of_the_mean_size": 0.9, "mean_absolute_difference_in_changes_between_members_as_percent_of_their_mean_size": 3.1}, "CCSD(T) against ωB97M-V": {"on_each_member's_sign": {"agree": 3, "disagree": 0}, "on_each_pair's_order": {"agree": 3, "disagree": 0}, "mean_difference": -0.02, "mean_absolute_difference_as_percent_of_the_mean_size": 1.3, "mean_absolute_difference_in_changes_between_members_as_percent_of_their_mean_size": 5.0}}}, {"quantity": "the threshold at 0 K of dissociative ionisation, in eV", "methods_and_checks": ["A threshold is the least energy that an electron has to bring for the parts at rest, with no barrier or resonance calculated, and a negative one means that the step gives out energy. Single points in PySCF, in a triple-zeta basis with diffuse functions (quadruple zeta for CCSD(T)), on ωB97X-D3(BJ) structures, with a shared spin–orbit shift and, unless the value is vertical, zero-point energy. A member may never have been made. Each ion has the lowest form that any start reached. Other isomers weren't searched for, and may lie lower. The check that follows covers only the members that are marked as within it. On 16 measured thresholds of dissociative ionisation (of halomethanes, three hydrides and three carbonyls), ωB97M-V is off by a mean of 0.25 eV (2.1%), which passes the limit of 3% that was set beforehand, as do its trends."], "members": [{"member": "e⁻ + SnMe(NMe2) → Sn(NMe2)⁺ + CH3 + 2 e⁻", "ωB97M-V": 8.78, "PBE0-D3(BJ)": 8.73, "r²SCAN-D4": 8.65, "B2GP-PLYP-D3(BJ)": 8.63, "CCSD(T)": 8.76}, {"member": "e⁻ + SnMe2(NMe2) → SnMe(NMe2)⁺ + CH3 + 2 e⁻", "ωB97M-V": 8.73, "PBE0-D3(BJ)": 8.61, "r²SCAN-D4": 8.49, "B2GP-PLYP-D3(BJ)": 8.63, "CCSD(T)": 8.79}, {"member": "e⁻ + SnMe3(NMe2) → SnMe2(NMe2)⁺ + CH3 + 2 e⁻", "ωB97M-V": 8.85, "PBE0-D3(BJ)": 8.7, "r²SCAN-D4": 8.55, "B2GP-PLYP-D3(BJ)": 8.68, "CCSD(T)": 8.81}], "agreement": {"margin": 0.05, "all methods": {"on_each_member's_sign": {"agree": 3, "disagree": 0}, "on_each_pair's_order": {"agree": 0, "disagree": 1, "too_close_to_tell": 2}}, "PBE0-D3(BJ) against ωB97M-V": {"on_each_member's_sign": {"agree": 3, "disagree": 0}, "on_each_pair's_order": {"agree": 1, "disagree": 0, "too_close_to_tell": 2}, "mean_difference": -0.107, "mean_absolute_difference_as_percent_of_the_mean_size": 1.2, "mean_absolute_difference_in_changes_between_members_as_percent_of_their_mean_size": 83.3}, "r²SCAN-D4 against ωB97M-V": {"on_each_member's_sign": {"agree": 3, "disagree": 0}, "on_each_pair's_order": {"agree": 1, "disagree": 1, "too_close_to_tell": 1}, "mean_difference": -0.223, "mean_absolute_difference_as_percent_of_the_mean_size": 2.5, "mean_absolute_difference_in_changes_between_members_as_percent_of_their_mean_size": 141.7}, "B2GP-PLYP-D3(BJ) against ωB97M-V": {"on_each_member's_sign": {"agree": 3, "disagree": 0}, "on_each_pair's_order": {"agree": 0, "disagree": 0, "too_close_to_tell": 3}, "mean_difference": -0.14, "mean_absolute_difference_as_percent_of_the_mean_size": 1.6, "mean_absolute_difference_in_changes_between_members_as_percent_of_their_mean_size": 58.3}, "CCSD(T) against ωB97M-V": {"on_each_member's_sign": {"agree": 3, "disagree": 0}, "on_each_pair's_order": {"agree": 0, "disagree": 0, "too_close_to_tell": 3}, "mean_difference": 0.0, "mean_absolute_difference_as_percent_of_the_mean_size": 0.5, "mean_absolute_difference_in_changes_between_members_as_percent_of_their_mean_size": 83.3}}}, {"quantity": "the threshold at 0 K of dissociative attachment, with the electron on what remains, in eV", "methods_and_checks": ["A threshold is the least energy that an electron has to bring for the parts at rest, with no barrier or resonance calculated, and a negative one means that the step gives out energy. Single points in PySCF, in a triple-zeta basis with diffuse functions (quadruple zeta for CCSD(T)), on ωB97X-D3(BJ) structures, with a shared spin–orbit shift and, unless the value is vertical, zero-point energy. A member may never have been made. Each ion has the lowest form that any start reached. Other isomers weren't searched for, and may lie lower. Thresholds of attachment aren't checked against measurements."], "members": [{"member": "e⁻ + SnMe(NMe2) → Sn(NMe2)⁻ + CH3", "ωB97M-V": 1.84, "PBE0-D3(BJ)": 1.68, "r²SCAN-D4": 1.48, "B2GP-PLYP-D3(BJ)": 1.81, "CCSD(T)": 1.79}, {"member": "e⁻ + SnMe2(NMe2) → SnMe(NMe2)⁻ + CH3", "ωB97M-V": 0.8, "PBE0-D3(BJ)": 0.77, "r²SCAN-D4": 0.62, "B2GP-PLYP-D3(BJ)": 0.73, "CCSD(T)": 0.72}, {"member": "e⁻ + SnMe3(NMe2) → SnMe2(NMe2)⁻ + CH3", "ωB97M-V": 1.12, "PBE0-D3(BJ)": 1.11, "r²SCAN-D4": 0.87, "B2GP-PLYP-D3(BJ)": 1.06, "CCSD(T)": 1.08}], "agreement": {"margin": 0.05, "all methods": {"on_each_member's_sign": {"agree": 3, "disagree": 0}, "on_each_pair's_order": {"agree": 3, "disagree": 0}}, "PBE0-D3(BJ) against ωB97M-V": {"on_each_member's_sign": {"agree": 3, "disagree": 0}, "on_each_pair's_order": {"agree": 3, "disagree": 0}, "mean_difference": -0.0667, "mean_absolute_difference_as_percent_of_the_mean_size": 5.3, "mean_absolute_difference_in_changes_between_members_as_percent_of_their_mean_size": 14.4}, "r²SCAN-D4 against ωB97M-V": {"on_each_member's_sign": {"agree": 3, "disagree": 0}, "on_each_pair's_order": {"agree": 3, "disagree": 0}, "mean_difference": -0.263, "mean_absolute_difference_as_percent_of_the_mean_size": 21.0, "mean_absolute_difference_in_changes_between_members_as_percent_of_their_mean_size": 17.3}, "B2GP-PLYP-D3(BJ) against ωB97M-V": {"on_each_member's_sign": {"agree": 3, "disagree": 0}, "on_each_pair's_order": {"agree": 3, "disagree": 0}, "mean_difference": -0.0533, "mean_absolute_difference_as_percent_of_the_mean_size": 4.3, "mean_absolute_difference_in_changes_between_members_as_percent_of_their_mean_size": 3.8}, "CCSD(T) against ωB97M-V": {"on_each_member's_sign": {"agree": 3, "disagree": 0}, "on_each_pair's_order": {"agree": 3, "disagree": 0}, "mean_difference": -0.0567, "mean_absolute_difference_as_percent_of_the_mean_size": 4.5, "mean_absolute_difference_in_changes_between_members_as_percent_of_their_mean_size": 3.8}}}]}